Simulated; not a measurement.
{"formula": "Sr2FeTaO6", "space_group": "P2_1/c", "property": "barrier to an ion's migration", "of": {"ion": "Sr", "charge": 2, "mechanism": "vacancy", "path": "the easiest"}, "method": {"name": "HSE06 in a supercell, on paths from nudged elastic bands in the learned potential PET-OMat", "program": "The DFT code, with UPET 0.3.1 and ASE 3.30 for the paths", "known_error": "In our tests on 21 barriers of charged defects in insulators, nearly all of them vacancies, HSE06 missed the measured one by 0.16 eV on average and was too low in 17, where r²SCAN missed by 0.13 eV; the highest of those barriers is about 2.7 eV; none of those tests was on a magnet."}, "notes": ["The barrier is the least energy, above the lowest form of one isolated vacancy, at which the hops that were found join into an endless path. The energy to make the vacancy, its binding to other defects, and zero-point motion are left out.", "The potential's own figures and the size corrections come from structures that the learned potential PET-OMat relaxed and DFT didn't. The potential was trained on PBE, and has no notion of charge.", "Each energy has its own size correction, for the strain between the defect and its periodic copies, which the potential finds in a cell of 320 atoms. By a sum over point charges, the charge's interaction with its copies makes the barrier too high by about 0.8 eV divided by the static permittivity, which wasn't calculated.", "HSE06 samples the supercell's whole zone with one special k-point.", "Fixed settings of the search for hops, unless a run says otherwise: BFGS relaxes the defect's forms to 0.015 eV/Å or for 150 steps, whichever comes first. Each hop is first relaxed halfway along, in up to 5 of the roomiest ways past the atoms in between. Only hops that may bear on a barrier, and a few more, get a band, by one of those ways. Another way gets one only if its middle lies below that band's top, so a lower way can be missed. A band starts with 5 to 9 images between its ends, and has springs of 1 eV/Å² and the improved tangent. FIRE moves it to 0.3 eV/Å or for 25 steps, and then, with its top image climbing and looser limits for the others, to 0.04 eV/Å or for 80 steps. A band that passes a resting place is split there. A top image that hasn't settled is then moved on its own, by BFGS. A hop is given up if its ends relax to other places, if over 0.12 eV/Å is left on its top image, or if an atom jumps over 2.2 Å between images. In a larger cell BFGS relaxes each form and saddle to 0.01 eV/Å or for 110 steps, with a saddle kept from moving along its unstable mode, or along its band if none is found. It counts as lost there if its fastest atom's distance to one of its 4 nearest neighbours changes by over 0.3 Å. Any band still running 120 minutes into the search is stopped, and so is any relaxation at 180 minutes.", "Fixed settings of the denser bands in PET-OMat: up to 12 hops that still have no saddle, and may decide the easiest path or the barrier that was asked for, get such bands from two starts, and keep the lower. Those have 7 to 35 images between their ends, whatever number the run has set, and springs of 5 eV/Å². FIRE moves them whole for up to 250 steps, and only then do their top images climb, by BFGS. They are given up 220 minutes into the search, and in this potential the search's other two limits on time are 180 minutes longer than usual.", "Fixed settings of DFT's correction of a hop: it takes up to 10 quasi-Newton steps, which start from the potential's force constants and move no atom over 0.2 Å. They end once the next is predicted to change the energy by under 0.02 eV, or 0.06 after the last that is allowed, and that change is added. A saddle whose first forces reach 0.15 eV/Å (rms) is also tested by a step off it, if any step is left. HSE06 takes its own such steps after the semilocal functional's, from that one's geometry and force constants wherever it has settled the cell.", "The values leave out spin–orbit coupling.", "The remaining notes are on the crystal's structure and ground state.", "In our tests on oxides, the gap in r²SCAN with a U missed measured ones by 0.5 eV on average, and was about as often too wide as too narrow.", "r²SCAN+U can choose the wrong magnetic order, or give one to a crystal that really has none."], "structure": {"cell": {"a": 5.634, "b": 5.613, "c": 9.724, "beta": 125.41}, "sites": [["Sr", "4e", 0.2473, 0.0087, 0.7497], ["Fe", "2a", 0, 0, 0], ["Ta", "2d", 0.5, 0, 0.5], ["O", "4e", 0.2141, 0.2343, 0.4748], ["O", "4e", 0.2408, 0.7386, 0.4746], ["O", "4e", 0.3012, 0.0034, 0.2525]], "relaxed_in": "r²SCAN+U (U = 2.5 eV on Fe)", "starting_structure": "a calculated one from the Materials Project"}, "values": {"barrier_eV": 3.27, "path_crosses_the_crystal": "along [101]", "hops_calculated_in_DFT": [{"between": "two Sr sites", "length_Å": 3.96, "direction": "along [101]", "saddle_above_the_lowest_form_eV": 3.26}, {"between": "two Sr sites", "length_Å": 3.97, "direction": "along [101]", "saddle_above_the_lowest_form_eV": 3.27}, {"between": "two Sr sites", "length_Å": 3.96, "direction": "along ⟨110⟩", "saddle_above_the_lowest_form_eV": 3.35}, {"between": "two Sr sites", "length_Å": 4.0, "direction": "along ⟨110⟩", "saddle_above_the_lowest_form_eV": 3.41}], "neighbours_of_the_moving_ion": {"at_the_limiting_saddle": "4 O at 2.28 Å and 2 Fe at 2.97 Å", "nearest_other_atom_there": "Ta at 3.02 Å", "nearest_O_there_had_they_not_moved": "1.89 to 2.11 Å", "nearest_O_when_it_is_on_its_lattice_site": "9 at 2.56 to 2.89 Å"}, "size_correction_in_the_barrier_eV": -0.28, "by_the_learned_potential_alone": {"barrier_eV": 3.41, "energies_along_the_limiting_hop_without_size_correction_eV": [0.0, 0.44, 1.61, 3.03, 3.69, 2.87, 1.45, 0.4, 0.0], "limiting_hop_bows_by_Å": 0.0}}, "ground_state": {"method": "r²SCAN+U", "program": "dft", "energy_above_hull_meV_per_atom": 0, "magnetic_order": "antiferromagnetic"}, "notes_on_the_results": {"notes": ["The supercell has 80 atoms and repeats every 11.2 Å, with the crystal's lattice held. The vacancy is made by removing Sr²⁺, against a uniform background charge, so no polaron goes with it. The lattice is r²SCAN+U's, and HSE06's own could give another barrier. The potential has no notion of charge, so its own energies may be those of another charge.", "For comparison, r²SCAN+U by the DFT code puts the limiting saddle 3.44 eV above the same form of the vacancy, with the same correction for the cell's size, where HSE06 has 3.27.", "The supercell's net moment is 0.0 μB with the vacancy at rest, and 0.0 at the saddle. Each was started from one pattern of spins, and other states of the spins or orbitals, which weren't searched, could shift the barrier.", "On the vacancy as r²SCAN+U had relaxed it, HSE06 found forces of 0.04 eV/Å (rms), for which the change from relaxing, under 0.02 eV, was only estimated. On the saddle as r²SCAN+U had relaxed it, HSE06 found forces of 0.08 eV/Å (rms), and took 1 step, which moved atoms by up to 0.10 Å.", "HSE06's barrier was sought only for the easiest path. In the semilocal functional, the easiest path takes 3.44 eV, and joining hops into one network in all three directions takes 3.53 eV, by a calculation that rests partly on structures which only the potential relaxed.", "The potential's own barrier is rough, as any over 3 eV is, since a potential learns few cells that are so squeezed. To the potential this lattice is stretched, with a mean tension of 1.1 GPa, which can shift its own values. PET-OMat learned the oxides and fluorides of Fe with a Hubbard U. PET-OMat takes no spins as input, and learned mostly from parallel ones.", "In the supercell the potential has 3.69 eV for the saddle that limits its own easiest path, and on the same structures, with no atom moved, a second potential, MACE-MPA-0, has 3.36 eV.", "The search follows a limited number of forms and hops, and can miss a lower path. Of 10 candidate hops, 4 were followed to a saddle. The search dropped 6 of the 10 beforehand, for lying over about 5 eV halfway or for sliding to another resting place."]}, "run_times": {"this_property": ["PBEsol+U single point (40 atoms, 9 k-points, spin-polarised): 24 s on 4 vCPUs (AMD EPYC).", "HSE06 single point, 10 runs (spin-polarised): from 18 s (40 atoms, 2 k-points) to 1.7 min (79 atoms, 1 k-point, charged cell) on 16 vCPUs (AMD EPYC), summing to 12 min.", "r²SCAN+U single point, 21 runs (spin-polarised): from 19 s (40 atoms, 2 k-points) to 74 s (79 atoms, 1 k-point, charged cell) on 4 vCPUs (AMD EPYC), summing to 17 min.", "The learned potential PET-OMat, relaxations and nudged elastic bands for a vacancy's hops, then single points of the smaller cell in MACE-MPA-0 (79 atoms, at least 4 paths, minima and saddles relaxed again with 319 atoms): 3.7 min on 16 vCPUs (AMD EPYC).", "The learned potential PET-OMat, finite-difference Hessian to precondition DFT's steps, 5 runs (79 atoms): 40 to 55 s each on 4 vCPUs, summing to 3.9 min.", "Together these used 5.7 vCPU-hours."]}}